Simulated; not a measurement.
{"film": "amorphous In–Ga–Zn oxide (In:Ga:Zn = 5:1:6)", "defect": "an added O₂ molecule", "series": "O₂ molecules in amorphous In–Ga–Zn oxide (In:Ga:Zn = 5:1:6), from site to site", "method": "Plane-wave PAW DFT in our DFT code, at the one k-point (¼, ¼, ¼) and at the film's own fixed lattice. r²SCAN found the structures, with the middle of a smooth cutoff at 330 eV in the searches and then at 540 eV. HSE06, DD-PBE0 and HISS are single points at those structures, at 510 eV. DD-PBE0 has 1/ε∞ = 0.256 of exact exchange, by the film's calculated ε∞, and HISS is a double range-separated hybrid. An even number of electrons was relaxed without spin, and then tested for a lower magnetic state in r²SCAN, but not in the hybrids. \"HSE06, relaxed\" is no single point, but has each structure converged again in HSE06. At each charge DFT relaxed starting structures about the site. Where a first round of those gave a form of the wanted sort, with an even number of electrons, a learned potential proposed more. The lowest form of that sort was taken, which needn't be the lowest in the cell. Where hops were searched, it then settled, step by step, into any lower minimum that it reaches with its charge kept, either over less than 0.2 eV or, if that minimum is no hop away, by a way no higher than its lowest hop. The film wasn't annealed about it. The two added O stay bonded: as a molecule at 0, a superoxide at −1 and a peroxide at −2. Unlike other even forms, the molecule was relaxed with spin, as a triplet, and has to keep at least 1.4 of its spin of 2 on its own atoms. Two separate added O may lie lower, and so may the charge −4, as two oxide ions. The first starts lay within about 3.5 Å of the chosen O, and were followed wherever they relaxed to. No dispersion correction was added, which would lower a molecule's energy in the film. Its turning and rattling are treated as harmonic vibrations, which is crude in a wide void. A formation energy has the Fermi level at the same method's conduction edge, counts O from ½O₂ at rest, and has Kumagai and Oba's correction for a charge's images. A level (q/q′) is the Fermi level at which those charges' lowest forms tie. Unless they say otherwise, levels are counted from the same method's conduction edge in the perfect cell, with its atoms at rest, so a positive one is in the band. The valence edge is that cell's highest filled level, and a level under it means that the holes would rather be in the band. Two charges' forms may lie at different places, and what is calculated from both then includes the energy of that move. The edges are from a 2×2×2 mesh through Γ. Electrons that spread over more than a quarter of the atoms are the band's, and give no value. Atoms' charges and spins, lengths and harmonic wavenumbers are r²SCAN's, the last with all but the defect's own atoms held. A free energy adds the ideal gases, those atoms' modes and an O₂'s spin states, less the chosen O's three modes for each O of the film that those atoms include or replace, and no other change in the film's vibrations or edges. To see whether the glass itself had relaxed, each of r²SCAN's forms was undone and relaxed, which can miss a gain. A form one hop away wasn't, and may include one. It's the end of a hop that was recorded, and others may end lower. In, Ga and Zn count as bonded to O, F or N within 2.65, 2.35 and 2.5 Å, and to Cl within 0.35 more. Two anions are bonded within 2.1 Å, or 2.3 with Cl. A metal's count of O leaves out an added O₂. Its bond to O is broken or made if it passes that length by 0.15 Å on both sides. Coordinates are in Å from the middle of the defect's anions, or from the O that has most of a lone hole, as are a form's distances to the chosen site and to other forms. The film's change leaves out any atom that is added or taken out, with its bonds.", "film's_making": "The film is modelled by 7 cubic, periodic and stoichiometric cells of 162 atoms, with no surface and no hydrogen of their own. A learned potential cooled each from a melt, at 10 K/ps from 1,900 to 700 K, at no pressure. 1 more of this film's cells was dropped for beginning to crystallise. r²SCAN relaxed the cells to zero pressure, though a cube keeps a shear stress of about 1 GPa, and aged them: it put a vacancy (neutral, and +2) or a proton at each O, or a hydride beside each metal atom, relaxed, undid that and relaxed again, and kept any form that was over 0.04 eV lower with no O–O or metal–metal bond. A wider search can still find lower ones. A sputtered or ALD film isn't made so, and its structure may differ.", "known_errors": "At 30 sites of ten such defects in three compositions, r²SCAN's search was repeated with up to twice the starts and other random shakes. Of their 55 forms, 51 kept their energy within 0.05 eV. The other four differed by 0.3 to 0.5 eV (20 to 35% of r²SCAN's mean gap), two each way, so a search can miss a lower form. In cells four times as large, relaxed again in r²SCAN at the lower cutoff and with no new search, 55 formation energies moved by 0.13 eV, and 39 levels by 0.12 (root mean squares; both about 9% of that gap). Those of charged added O, of two holes and of two trapped electrons moved by up to 0.5. At the same structures, 16 r²SCAN levels differed in VASP by 0.04 eV, and 47 formation energies by 0.08 (root mean squares; 3 and 6% of that gap). From each method's conduction edge, 27 two-electron levels of added O, and of N, F or Cl in an O's place, lay on average 0.60 eV higher in r²SCAN than in the RPA with G₀W₀'s edge, and 0.42 higher in HSE06 (20 and 14% of G₀W₀'s gap). DD-PBE0's and HISS's differed from the RPA's by 2 and 4% of it (root mean squares).", "lab_check": "No energy or level of this defect in an amorphous film was compared with a measurement, so those and their trends with composition are unchecked. We found no sound measured energy of a peroxide of In, Ga or Zn. In crystals, the enthalpies of making Li₂O₂, SrO₂ and BaO₂ from their metals' oxides and O₂ were compared with measured ones, at 298 K and with r²SCAN's harmonic modes. HSE06's were too high by 0.29 eV for each added O (a root mean square; 49% of their size), which misses our bar of 0.2 eV, DD-PBE0's by 49%, HISS's by 41% and r²SCAN's by 27%. HSE06's changes between metals were off by 17% of the measured changes, within our bar of 50%. HSE06's gap of amorphous InGaZnO₄ is 21% under measured ones, and DD-PBE0's and HISS's are 8 to 9% over.", "cell": {"atoms": "In30 Ga6 Zn36 O90", "side_Å": 12.73, "film's_density_g/cm³": 6.14}, "site": "cell 7, site 109, an O that was chosen beside its cell's widest void", "cell's_gap_eV": {"r²SCAN": 1.12, "HSE06": 2.21, "DD-PBE0": 2.95, "HISS": 3.11, "HSE06, relaxed": 2.25}, "calculated_static_permittivity_in_the_correction": 13.6, "charges": [{"charge": "0", "starting_structures": "28, of which 5 shared their charge with a band, or had another spin on the molecule", "it_is": "a triplet O₂ molecule", "bonds": ["O–O at 1.221 Å"], "its_anions": [{"atom": "O", "its_metals_(and_how_many_O_each_has)": "In at 2.64 Å (5 O)", "Bader_charge_e": -0.06, "spin": 0.91}, {"atom": "O", "its_metals_(and_how_many_O_each_has)": "Zn at 2.29 Å (4 O), Zn at 2.38 Å (4 O)", "Bader_charge_e": -0.18, "spin": 0.76}], "from_the_chosen_site_Å": 2.33, "film's_change": {"furthest_move": "In by 0.45 Å", "bonds_broken": "1 In–O", "bonds_made": "1 In–O"}, "its_own_atoms'_wavenumbers_cm⁻¹": [1438, 232, 218, 197, 173, 127], "formation_energy_eV": {"r²SCAN": 0.8, "HSE06": 1.41, "DD-PBE0": 1.4, "HISS": 1.41}, "to_add_for_a_free_energy_eV": {"against": "0.2 bar of O₂", "100 °C": 0.66, "250 °C": 0.9}}, {"charge": "−1", "starting_structures": "14", "it_is": "a superoxide ion", "bonds": ["O–O at 1.364 Å"], "its_anions": [{"atom": "O", "its_metals_(and_how_many_O_each_has)": "Zn at 2.09 Å (4 O), In at 2.27 Å (5 O)", "Bader_charge_e": -0.55, "spin": 0.26}, {"atom": "O", "its_metals_(and_how_many_O_each_has)": "Zn at 2.05 Å (3 O), Zn at 2.10 Å (4 O)", "Bader_charge_e": -0.41, "spin": 0.41}], "from_the_chosen_site_Å": 2.38, "film's_change": {"furthest_move": "O by 1.07 Å", "move_over_0.5_Å": "4 O, 4 Zn and 2 In", "bonds_broken": "4 In–O and 4 Zn–O", "bonds_made": "3 In–O and 3 Zn–O"}, "its_own_atoms'_wavenumbers_cm⁻¹": [983, 434, 367, 308, 229, 212], "formation_energy_eV": {"r²SCAN": 0.4, "HSE06": 0.75, "DD-PBE0": 0.4, "HISS": 0.04, "HSE06, relaxed": 0.64}, "of_which_the_images'_correction_in_r²SCAN_eV": 0.06, "to_add_for_a_free_energy_eV": {"against": "0.2 bar of O₂"}}, {"charge": "−2", "starting_structures": "40", "it_is": "a peroxide ion", "bonds": ["O–O at 1.478 Å"], "its_anions": [{"atom": "O", "its_metals_(and_how_many_O_each_has)": "Zn at 2.01 Å (4 O), In at 2.16 Å (5 O), Zn at 2.38 Å (4 O)", "Bader_charge_e": -0.75}, {"atom": "O", "its_metals_(and_how_many_O_each_has)": "Zn at 1.94 Å (3 O), Zn at 1.99 Å (4 O)", "Bader_charge_e": -0.67}], "from_the_chosen_site_Å": 2.39, "film's_change": {"furthest_move": "O by 1.13 Å", "move_over_0.5_Å": "6 O, 5 Zn and 2 In", "bonds_broken": "4 In–O and 4 Zn–O", "bonds_made": "4 In–O and 4 Zn–O"}, "atoms_within_3.5_Å_xyz": "O -0.63 -0.17 0.36; O 0.63 0.17 -0.36; Zn 0.48 -1.15 -1.78; Zn -2.10 0.37 -0.91; Zn 0.68 2.05 -1.00; In -0.26 -0.26 2.48; O 1.54 0.59 2.14; O -1.34 2.24 -0.89; O -0.02 -2.76 -0.70; Zn -1.50 -2.37 0.60; O -1.18 -0.48 -2.59; O -2.06 -1.27 2.18; In -1.60 2.72 1.11", "its_own_atoms'_wavenumbers_cm⁻¹": [882, 516, 494, 371, 270, 249], "highest_filled_Kohn–Sham_level,_where_it's_over_the_valence_edge_and_lies_at_the_defect,_from_the_conduction_edge_eV": {"r²SCAN": -0.36, "HSE06": -1.48, "DD-PBE0": -2.23, "HISS": -2.44, "HSE06, relaxed": -1.45}, "formation_energy_eV": {"r²SCAN": -0.05, "HSE06": -0.08, "DD-PBE0": -0.76, "HISS": -1.31, "HSE06, relaxed": -0.16}, "of_which_the_images'_correction_in_r²SCAN_eV": 0.34, "to_add_for_a_free_energy_eV": {"against": "0.2 bar of O₂"}}], "between_the_charges'_forms_in_r²SCAN_Å": {"0 and −1": 1.4, "0 and −2": 1.3, "−1 and −2": 0.1}, "levels_from_the_conduction_edge_eV": {"(0/−2)": {"r²SCAN": -0.42, "HSE06": -0.74, "DD-PBE0": -1.08, "HISS": -1.36}, "(0/−1)": {"r²SCAN": -0.4, "HSE06": -0.66, "DD-PBE0": -0.99, "HISS": -1.37}, "(−1/−2)": {"r²SCAN": -0.45, "HSE06": -0.83, "DD-PBE0": -1.16, "HISS": -1.34, "HSE06, relaxed": -0.8}}, "correlation_energy_U,_the_second_electron's_level_less_the_first's_eV": {"r²SCAN": -0.05, "HSE06": -0.17, "DD-PBE0": -0.17, "HISS": 0.03}, "stablest_of_these_charges_at_the_conduction_edge,_before_any_hop": {"r²SCAN": "−2", "HSE06": "−2", "DD-PBE0": "−2", "HISS": "−2"}, "those_methods_agree_on_it": true, "notes": ["At charge 0, relaxing in HSE06 led to another structure, with a move of 0.6 Å, so that has no value.", "At charge −1, the film doesn't go back once the defect is undone, but in r²SCAN stays 0.19 eV over where it began.", "At charge −2, the film doesn't go back once the defect is undone, but in r²SCAN stays 0.19 eV over where it began."], "note_on_the_runs": "A run of rough relaxations has up to four, with the time of all and the steps of the longest.", "run_times": ["rough r²SCAN relaxations of a search, in our DFT code, 8 runs (162 to 164 atoms): 50 to 1,130 s each on 8 vCPUs (AMD EPYC, Intel Xeon).", "rough r²SCAN relaxations of a search, in our DFT code, 31 runs (162 to 164 atoms): 69 to 1,631 s each on 4 vCPUs (AMD EPYC, Intel Xeon).", "relaxations with a learned potential, and not DFT, 2 runs (164 atoms): 7 s each on one shared H100.", "r²SCAN relaxation and single point, in our DFT code (164 atoms): 867 s on 16 vCPUs (Intel Xeon).", "single points in HSE06, DD-PBE0, HISS, with the search for lower states, in our DFT code, 3 runs (164 atoms): 52 to 275 s each on one H100.", "HSE06 relaxation and single point, in our DFT code, 3 runs (164 atoms): 49 to 87 s each on one H100.", "r²SCAN force constants by finite differences, in our DFT code, 4 runs (162 to 164 atoms): 303 to 1,450 s each on 8 vCPUs (AMD EPYC, Intel Xeon).", "r²SCAN relaxation and single point, in our DFT code, 5 runs (162 to 164 atoms): 257 to 942 s each on 8 vCPUs (AMD EPYC, Intel Xeon).", "the molecule O₂ in each method, in our DFT code (2 atoms): 66 s on one H200.", "r²SCAN relaxation and single point, in our DFT code (162 atoms): 15 s on one H200.", "single points in HSE06, DD-PBE0, HISS, with the search for lower states, in our DFT code (162 atoms): 44 s on one H200.", "HSE06 relaxation and single point, in our DFT code (162 atoms): 24 s on one H200.", "single points in r²SCAN, HSE06, DD-PBE0, HISS, with the search for lower states, in our DFT code (162 atoms): 116 s on one H200.", "single points in HSE06, with the search for lower states, in our DFT code (162 atoms): 35 s on one H200."]}